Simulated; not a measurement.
{"formula": "CoRh2Pt", "space_group": "P4/mmm", "property": "magnetocrystalline anisotropy and orbital moments", "method": {"name": "r²SCAN with spin–orbit coupling, in the projected form, by second variation, summed by tetrahedra", "program": "dft", "known_error": "On 20 ferromagnetic metals in our tests, given their measured structures and orders, it had the measured easy direction for 16 and the anisotropy constant within a factor of two for 10, but another order can reverse its sign. r²SCAN has no unique form for spins that can tilt. On 60 random magnets with small cells, in the DFT code but with smearing, older PAW data and coarser k-meshes, the spin–orbit part in its multicollinear form, which we trust less, differed from the projected form's by a median of 21%, and had the other sign for 6. In the projected form, second variation came within 10% of self-consistent runs for 56 of the 58 of those that had both."}, "notes": ["The anisotropy field is 2K/M, the magnetic hardness is √(K/μ₀M²), and the bound on the energy product is for a coercivity as large as that field.", "With so heavy an element, second variation can be a third off a self-consistent result.", "The anisotropy is for 0 K, and includes the dipolar energy. We haven't tested the orbital moments against measurements.", "The remaining notes are on the crystal's structure and ground state.", "r²SCAN puts the magnetic metals Cr, Fe and Co too low in energy beside many of their compounds, so one that has been made can seem unstable, most of all where that element is among its competing phases.", "r²SCAN can give a metal moments that are too large, or that the real one lacks, and can choose the wrong order."], "values": {"anisotropy_constant_MJ_per_m3": 0.92, "anisotropy_energy_meV_per_magnetic_atom": 0.32, "easy_axis": "c", "direction_is_clear_of_the_k_point_error": true, "anisotropy_field_T": 3.1, "magnetic_hardness_parameter": 1.44, "bound_on_the_energy_product_kJ_per_m3": 111, "spin_magnetisation_T": 0.75, "orbital_moments_μB": {"spins along c": {"Co": 0.064, "Rh": 0.048, "Pt": 0.02}, "spins along a": {"Co": 0.08, "Rh": 0.056, "Pt": 0.021}}}, "structure": {"cell": {"a": 3.825, "c": 3.738}, "sites": [["Co", "1a", 0, 0, 0], ["Rh", "2e", 0, 0.5, 0.5], ["Pt", "1c", 0.5, 0.5, 0]], "relaxed_in": "r²SCAN", "starting_structure": "a calculated one from the Alexandria database"}, "ground_state": {"method": "r²SCAN", "program": "dft", "energy_above_hull_meV_per_atom": 5, "magnetic_order": "ferromagnetic"}, "notes_on_the_results": {"notes": ["Spin–orbit coupling is added to the collinear state by second variation. In r²SCAN the spin moments within atomic spheres are Co 2.29, Rh 0.59, Pt 0.20 μB. The magnetic atoms are taken to be those of Co.", "The easy axis is c. Spins at right angles to it, along a, cost 0.315 meV per magnetic atom more, so K = 0.92 MJ/m³, to within about 0.17 from the k-points and how they are summed.", "In meV per magnetic atom, the energy along a less that along c is made of +0.341 from spin–orbit coupling in second variation with smearing, −0.035 from removing the smearing and +0.009 from the dipolar fields between the atoms (without a sample's shape). Half the change in each element's spin–orbit energy is Co −0.211, Rh −0.019, Pt +0.395. That splits what two elements cause together equally between them, and would add up to the first part if second order were exact. Here the shares add up to +0.165, which is far from it, so they are at best a rough guide to which element causes the anisotropy.", "Orbital moments are means over a site's atoms, projected on orthogonalised (Löwdin) atomic orbitals, in second variation, and positive where parallel to the atom's spin.", "The dipolar part is summed over the spin density of the run without spin–orbit coupling. It leaves out each atom's field on itself, taking an atom to be all the points that lie nearest to it. With touching spheres as the atoms, it would be +0.008 meV per magnetic atom, in place of +0.009.", "In its projected form, r²SCAN sees the spin density only along the direction that is being tested, so a tilt of the spins away from that direction has no exchange field.", "By the DFT code's own check, second variation's spin–orbit part may be off even in sign, through terms of higher order in the coupling or too coarse a k-mesh.", "The finest k-mesh has 18,522 points. The directions' energies are summed on it by tetrahedra, which have no smearing but converge more slowly with the k-mesh. The density, the spin and orbital moments and the elements' shares have a Gaussian smearing of 0.1 eV. The PAW data and the cutoff, of 627 eV, are the defaults of the DFT code."]}, "run_times": {"this_property": ["r²SCAN single point (4 atoms, 686 k-points, spin-polarised): 16 s on 4 vCPUs (Intel Xeon).", "NumPy and SciPy, dipolar sum over the spin density: 1 s on 4 vCPUs (Intel Xeon).", "r²SCAN single point with force-theorem magnetic anisotropy, continued from the converged state, 2 runs (4 atoms, 686 k-points, spin-polarised): 96 s (5,488-point k-mesh for the non-self-consistent bands) and 3.6 min (18,522-point k-mesh for the non-self-consistent bands) on 4 vCPUs (Intel Xeon).", "Together these used 22 vCPU-minutes."]}}